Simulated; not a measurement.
{"formula": "NaSb(PO4)2", "space_group": "C2/m", "property": "relaxed structure and formation energy", "method": {"name": "r²SCAN", "program": "dft", "known_error": "On oxides and halides in our tests, it missed measured formation enthalpies by 0.07 eV per atom and volumes by 1% on average. Its competing phases and elements may have used any of our builds. Put on one zero, their energies agreed within 0.13 meV per atom in nine of ten, but about one magnetic run in fifty ended in another state."}, "notes": ["A learned potential took the relaxation's first steps, and DFT finished it. No distortion of lower symmetry was looked for, except any that an order of spins or orbitals brings, so the crystal may be unstable against one.", "The values with spin–orbit coupling rest on a further run, with no atom moved. All the others leave it out.", "The hull is built from a list of measured and predicted phases of these elements, in the same method. Most of those were relaxed by a learned potential and then loosely by DFT, which in a few left the potential's cell as it was.", "A label such as O1 counts that element's sites, in the structure's order.", "Through its 6 O, Na shares edges with 2 Sb, and corners with 6 P. Through its 6 O, Sb shares edges with 2 Na, and corners with 6 P. Through its 4 O, P shares corners with 3 Na and 3 Sb.", "The formation energy is relative to bcc Na, rhombohedral Sb, black P (measured enthalpies usually start from red P or else from white P, which lies higher) and O₂ molecules.", "Our list of phases has no other structure of this formula, so none was compared.", "The gap in r²SCAN is typically 20 to 30% too narrow, by our tests."], "structure": {"cell": {"a": 8.009, "b": 5.22, "c": 7.369, "beta": 89.99}, "sites": [["Na", "2a", 0, 0, 0], ["Sb", "2c", 0, 0, 0.5], ["P", "4i", 0.3543, 0, 0.2824], ["O", "4i", 0.2395, 0, 0.4534], ["O", "4i", 0.2733, 0, 0.1038], ["O", "8j", 0.0297, 0.259, 0.693]], "relaxed_in": "r²SCAN", "before_relaxation": {"source": "a calculated one, made by putting other elements into a structure from the Materials Project or the Crystallography Open Database and relaxing it with the learned potential PET-OMat", "space_group": "C2/m", "cell": {"a": 8.198, "b": 5.264, "c": 7.672, "beta": 91.91}, "sites": [["Na", "2a", 0, 0, 0], ["Sb", "2c", 0, 0, 0.5], ["P", "4i", 0.3458, 0, 0.2879], ["O", "4i", 0.2356, 0, 0.4516], ["O", "4i", 0.2636, 0, 0.113], ["O", "8j", 0.0383, 0.2595, 0.6886]]}}, "values": {"formation_energy_eV_per_atom": -2.125, "energy_above_hull_meV_per_atom": 9, "cohesive_energy_eV_per_atom": 4.89, "band_gap_eV": 3.42, "gap_is_direct": false, "least_direct_gap_eV": 3.63, "density_g_per_cm3": 3.61, "volume_Å3_per_atom": 12.84, "magnetic_order": "none", "formation_energy_with_spin_orbit_eV_per_atom": -2.122, "band_gap_with_spin_orbit_eV": 3.42, "least_direct_gap_with_spin_orbit_eV": 3.64, "dimensions_of_bonding": 3, "is_polar": false, "nearest_neighbours_Å": {"P–O": 1.47, "Sb–O": 1.95, "Na–O": 2.32}, "neighbours": {"Na": "6 O (2 at 2.32 and 4 at 2.65 Å, the nearest two 180° apart)", "Sb": "6 O (2 at 1.95 and 4 at 1.98 Å) [SbO₆ octahedron, angles 86 to 94°]", "P": "4 O (1 at 1.47, 1 at 1.56 and 2 at 1.57 Å)", "O1": "1 P at 1.56 Å and 1 Sb at 1.95 Å (P–O–Sb 136°)", "O2": "1 P at 1.47 Å and 1 Na at 2.32 Å", "O3": "1 P at 1.57 Å, 1 Sb at 1.98 Å (P–O–Sb 134°) and 1 Na at 2.65 Å"}, "shortest_distances_of_other_pairs_Å": {"Na–Sb": 3.68}, "lowest_mixture_of_other_formulas": [{"formula": "SbO(PO4)", "space_group": "C2/c", "share_of_atoms": 0.583, "formation_energy_eV_per_atom": -1.939, "structure_is_from": "the Materials Project"}, {"formula": "NaPO3", "space_group": "P-1", "share_of_atoms": 0.417, "formation_energy_eV_per_atom": -2.407, "structure_is_from": "the Materials Project"}], "energy_above_that_mixture_meV_per_atom": 9}, "notes_on_the_results": {"notes": ["No moments survive from a start with parallel spins.", "The band gap is indirect, from the zone-boundary point k = (1, 0, 0) to Γ. The least direct gap lies at a point near k = (0.1, 0, 0.22). Here k is in the reciprocal axes of the conventional cell."]}, "run_times": {"relaxation_and_ground_state": ["r²SCAN single point, 3 runs (12 atoms): from 8 s (60 k-points, spin-polarised) to 12 s (256 k-points) on 4 vCPUs (Intel Xeon), summing to 31 s.", "r²SCAN relaxation (12 atoms, 60 k-points, 7 steps): 25 s on 4 vCPUs (Intel Xeon).", "r²SCAN single point with band energies (12 atoms, 60 k-points, bands at 125 k-points): 11 s on 16 vCPUs (Intel Xeon).", "r²SCAN single point with band energies, 2 runs (12 atoms, 60 k-points): 11 s (bands at 10 k-points) and 16 s (bands at 36 k-points) on 4 vCPUs (Intel Xeon).", "r²SCAN+SOC single point with band energies (12 atoms, 48 k-points, bands at 11 k-points): 4 s on 16 vCPUs (AMD EPYC).", "Together these used 9.5 vCPU-minutes."]}}